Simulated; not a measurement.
{"material": "amorphous SiO₂/largely crystalline HfO₂ with an oxide layer of 75% Ba and 25% Tb", "family": "dipole layers between amorphous silica and largely crystalline hafnia", "design": {"dopant": "Tb", "codopant": "Ba", "share": 75}, "added_cations_1e14_per_cm2": {"Ba": 5.44, "Tb": 1.81}, "method": "Learned potentials made this structure. NEP89 quenched the two films, and PET-MAD relaxed them, and then, with every mass set to 25 u, melted the middle of the stack at 5000 K, held it at 3200 K for 4.5 ps, cooled it to 1400 K in 9 ps and then to 100 K, and relaxed it. r²SCAN in our DFT code at 500 eV (PAW, Γ point, dipole correction) then relaxed it for up to 12 steps, towards 0.12 eV/Å. Atoms tagged 0 stayed where the potentials put them, and those tagged 2 moved as one body. The undoped stacks' and crystalline oxides' values were calculated beforehand in our DFT code, with the same PAW files. A threshold shift is the vacuum step of a blank, which is the same stack with a layer of HfO₂, less this stack's. The learned potential is poor for open 4f shells, so it melted Y in place of Tb, and only the DFT relaxation tells the two apart. There Tb is trivalent, with its 4f electrons held in the core, so their levels are left out of the gap.", "check_against_measurements": "This method missed its check: for six elements, differences between mean shifts were 0.32 V off, where 0.25 was allowed and predicting no change gives 0.44. That supports a large change's direction, and not its size. The other quantities are unchecked. No measured shift was compared for Ba. No measured shift was compared for Tb.", "limits": "There is no silicon channel, gate metal or fixed charge, and the layer was put at the interface by hand. The potentials have no explicit long-range electrostatics. PET-MAD's energies favour large dipoles more than r²SCAN's do, so it probably exaggerates differences between layers. The slab's free faces can set its gap. The melt's height is fixed by an assumed volume for each oxide, which the added thickness mostly repeats.", "note": "This is one small glass. Its step scatters from glass to glass by 0.6 to 1.2 V, depending on the layer, so only the mean of many is a prediction. A state's shares are as our DFT code divides it among the atoms, and another division would give other shares.", "caution": "Some of these results are doubtful; see the notes after them.", "zero_of_the_shifts": "The blank only adds HfO₂ to HfO₂, which should shift nothing, yet its vacuum step lies 0.26 ± 0.05 V from that of the stack with no layer, for an unknown cause. So the zero of these shifts is unsure by about that much, and those from the blank were mostly more negative than the measured ones.", "threshold_shift_of_all_cells_V": {"mean": -1.059, "standard_error": 0.084, "cells": 127, "mean_from_the_stack_with_no_layer": -0.798}, "r2SCAN": {"vacuum_step_hafnia_less_silica_eV": 0.624, "slab_gap_eV": 3.392, "highest_filled_state_shares": {"Si": 0.0, "O": 0.95, "Hf": 0.04, "Ba": 0.0, "Tb": 0.0}, "lowest_empty_state_shares": {"Si": 0.16, "O": 0.63, "Hf": 0.0, "Ba": 0.03, "Tb": 0.17}, "threshold_shift_V": -1.586, "largest_force_left_eV_per_angstrom": 0.086, "dopants": {"Ba": {"effective_coordination_number": 6.36, "oxygen_bond_angstrom": 2.788, "share_of_its_oxygens_on_Si": 0.59, "share_of_its_oxygens_on_Hf": 0.62}, "Tb": {"effective_coordination_number": 4.19, "oxygen_bond_angstrom": 2.221, "share_of_its_oxygens_on_Si": 0.5, "share_of_its_oxygens_on_Hf": 0.62}}, "Si_O_Si_bridges": 39, "oxygens_on_one_Si": 19, "O_O_bonds": 0}, "structure_from_the_learned_potentials": {"cell_angstrom": [10.5, 10.5, 30.0], "elements": "Si O Si O O Si Si O Si O O O O Si O Si O O O O Si O Si O O Si Si Si O O O O Si O O Si O O O Si O O O Si O Si O O O O O O O Si Si O O O O O O O Si Si Si O Si O O Si O O Hf Hf Hf Hf Hf O O O Hf Hf O Hf Hf O O O O O O Hf O O O O O O Hf Hf O Hf O O O O O O Hf O O O Hf O Hf O Hf Hf O O O O O Hf O Hf O O O O O Hf Hf O Hf Hf O O O O O O O O Ba Ba O O O O Ba O Ba O Tb Ba O O Tb Ba O", "tags": "11110010100100000000010111100001010100101010001010110011000111111111001122212222211122112112121211111212111212122212112122121212122112212111212211111111111111111", "positions_angstrom": [[7.225, 4.787, 9.312], [1.906, 3.255, 10.379], [1.536, 0.926, 13.344], [6.924, 7.482, 15.75], [0.617, 8.298, 5.937], [5.634, 7.336, 8.617], [5.563, 4.261, 11.9], [6.863, 6.361, 9.067], [6.962, 9.019, 15.19], [8.092, 10.269, 8.013], [0.619, 5.64, 6.072], [4.853, 7.701, 9.992], [3.835, 1.949, 5.446], [0.667, 4.243, 6.903], [4.625, 6.351, 7.791], [8.202, 0.136, 6.419], [4.425, 3.103, 7.688], [7.179, 9.641, 5.607], [0.771, 4.534, 8.501], [8.822, 2.155, 8.647], [4.677, 1.736, 8.526], [6.12, 4.126, 10.3], [8.435, 2.931, 7.28], [2.464, 8.492, 9.772], [6.63, 3.67, 12.936], [3.918, 6.625, 13.258], [3.153, 2.451, 11.1], [1.352, 7.004, 6.533], [7.817, 1.752, 6.296], [5.42, 7.312, 5.445], [9.778, 3.491, 6.58], [0.508, 5.355, 11.012], [3.579, 0.453, 6.09], [4.002, 2.953, 15.289], [2.006, 3.444, 6.47], [3.301, 7.222, 10.344], [9.753, 10.49, 5.938], [1.272, 7.04, 8.166], [2.99, 7.11, 11.919], [5.799, 8.831, 6.011], [4.154, 3.38, 11.905], [2.869, 7.014, 5.984], [2.322, 1.306, 11.907], [7.788, 0.97, 9.062], [6.238, 1.427, 8.85], [0.658, 9.84, 6.434], [8.63, 4.857, 10.093], [2.009, 0.063, 5.88], [9.667, 3.159, 11.794], [0.725, 9.852, 8.044], [8.284, 0.655, 10.562], [7.908, 9.848, 16.216], [3.978, 0.544, 7.668], [3.627, 3.347, 6.292], [4.402, 4.517, 15.492], [10.397, 8.51, 10.219], [5.976, 8.555, 7.604], [4.214, 4.76, 5.693], [7.401, 4.099, 7.803], [4.086, 5.202, 14.074], [5.495, 9.771, 15.272], [3.941, 1.682, 9.943], [9.516, 4.755, 11.471], [1.539, 4.796, 9.896], [8.45, 0.694, 16.944], [5.166, 5.845, 12.065], [0.972, 8.474, 9.066], [9.012, 5.754, 12.629], [4.566, 9.791, 5.529], [4.319, 6.324, 6.189], [1.096, 0.864, 20.917], [2.861, 5.728, 9.806], [6.816, 4.403, 23.023], [9.403, 2.649, 24.122], [4.153, 9.652, 24.114], [5.755, 6.792, 17.33], [9.405, 9.649, 24.119], [8.256, 0.903, 24.547], [5.407, 6.15, 22.538], [2.685, 6.152, 22.734], [1.569, 4.402, 23.026], [5.774, 6.038, 20.34], [4.468, 6.1, 18.763], [0.836, 2.798, 20.332], [9.402, 6.148, 24.121], [5.447, 4.405, 24.498], [0.672, 4.963, 15.801], [1.356, 4.639, 20.917], [0.196, 7.904, 24.488], [1.282, 2.336, 14.078], [9.652, 3.26, 19.497], [1.569, 7.903, 23.018], [3.906, 7.411, 16.542], [8.255, 4.402, 24.55], [3.765, 7.845, 20.39], [0.196, 4.398, 24.495], [3.138, 4.853, 16.487], [4.295, 0.541, 19.872], [3.638, 8.855, 15.145], [1.381, 10.299, 17.017], [1.803, 1.781, 16.853], [6.818, 7.897, 23.019], [4.09, 4.702, 20.763], [2.682, 2.654, 22.738], [5.771, 8.854, 18.478], [5.629, 2.9, 19.1], [1.597, 6.356, 18.412], [0.158, 2.644, 22.54], [4.259, 2.665, 20.411], [7.937, 6.148, 22.728], [6.786, 7.828, 20.882], [5.404, 2.66, 22.538], [6.82, 0.902, 23.02], [2.682, 9.653, 22.726], [3.839, 9.363, 19.07], [5.445, 0.904, 24.486], [1.905, 3.291, 15.709], [7.173, 9.577, 19.841], [8.256, 7.895, 24.547], [5.791, 4.969, 16.171], [7.932, 2.654, 22.733], [3.006, 7.906, 24.545], [7.069, 6.198, 18.704], [4.153, 2.654, 24.124], [1.196, 7.75, 20.883], [1.567, 0.902, 23.02], [2.581, 7.151, 14.294], [3.006, 0.901, 24.545], [3.453, 9.981, 17.029], [0.155, 9.653, 22.534], [5.447, 7.903, 24.491], [0.406, 9.498, 20.433], [1.901, 6.517, 16.456], [3.005, 4.406, 24.555], [4.154, 6.153, 24.124], [2.714, 6.153, 20.063], [5.405, 9.648, 22.531], [2.576, 2.736, 19.42], [2.304, 10.294, 14.21], [6.996, 4.518, 20.914], [0.162, 6.148, 22.541], [9.105, 9.063, 19.781], [0.196, 0.897, 24.494], [7.929, 9.65, 22.737], [0.511, 7.954, 12.754], [9.422, 6.074, 20.186], [0.118, 0.388, 12.685], [1.349, 8.486, 16.108], [8.077, 1.972, 15.997], [7.64, 9.187, 13.72], [8.218, 4.765, 15.049], [10.006, 0.403, 17.233], [7.036, 7.62, 11.91], [7.637, 0.753, 18.385], [7.622, 2.582, 19.892], [7.88, 1.316, 13.37], [4.836, 7.914, 13.645], [1.69, 9.632, 18.878], [10.374, 1.439, 10.787], [5.177, 1.414, 17.009], [7.034, 0.76, 20.917]]}, "structure_after_r2SCAN": {"cell_angstrom": [10.5, 10.5, 30.0], "elements": "Si O Si O O Si Si O Si O O O O Si O Si O O O O Si O Si O O Si Si Si O O O O Si O O Si O O O Si O O O Si O Si O O O O O O O Si Si O O O O O O O Si Si Si O Si O O Si O O Hf Hf Hf Hf Hf O O O Hf Hf O Hf Hf O O O O O O Hf O O O O O O Hf Hf O Hf O O O O O O Hf O O O Hf O Hf O Hf Hf O O O O O Hf O Hf O O O O O Hf Hf O Hf Hf O O O O O O O O Ba Ba O O O O Ba O Ba O Tb Ba O O Tb Ba O", "tags": "11110010100100000000010111100001010100101010001010110011000111111111001122212222211122112112121211111212111212122212112122121212122112212111212211111111111111111", "positions_angstrom": [[7.229, 4.791, 9.312], [1.934, 3.285, 10.355], [1.544, 1.068, 13.325], [7.072, 7.813, 15.69], [0.617, 8.298, 5.937], [5.634, 7.336, 8.617], [5.543, 4.307, 11.859], [6.863, 6.361, 9.067], [7.054, 9.256, 14.964], [8.092, 10.269, 8.013], [0.619, 5.64, 6.072], [4.871, 7.74, 9.972], [3.835, 1.949, 5.446], [0.667, 4.243, 6.903], [4.625, 6.351, 7.791], [8.202, 0.136, 6.419], [4.425, 3.103, 7.688], [7.179, 9.641, 5.607], [0.771, 4.534, 8.501], [8.822, 2.155, 8.647], [4.677, 1.736, 8.526], [6.104, 4.12, 10.259], [8.435, 2.931, 7.28], [2.545, 8.543, 9.631], [6.637, 3.796, 12.894], [3.911, 6.729, 13.147], [3.163, 2.472, 11.084], [1.352, 7.004, 6.533], [7.817, 1.752, 6.296], [5.42, 7.312, 5.445], [9.778, 3.491, 6.58], [0.521, 5.384, 10.982], [3.579, 0.453, 6.09], [4.113, 3.116, 15.21], [2.006, 3.444, 6.47], [3.31, 7.27, 10.287], [9.753, 10.49, 5.938], [1.272, 7.04, 8.166], [2.95, 7.22, 11.843], [5.799, 8.831, 6.011], [4.169, 3.378, 11.901], [2.869, 7.014, 5.984], [2.341, 1.31, 11.869], [7.788, 0.97, 9.062], [6.238, 1.427, 8.85], [0.658, 9.84, 6.434], [8.628, 4.892, 10.094], [2.009, 0.063, 5.88], [9.673, 3.198, 11.764], [0.725, 9.852, 8.044], [8.291, 0.66, 10.552], [7.92, 10.369, 15.784], [3.978, 0.544, 7.668], [3.627, 3.347, 6.292], [4.473, 4.693, 15.394], [10.494, 8.554, 10.26], [5.976, 8.555, 7.604], [4.214, 4.76, 5.693], [7.401, 4.099, 7.803], [4.009, 5.316, 13.979], [5.565, 9.972, 14.952], [3.94, 1.685, 9.933], [9.539, 4.796, 11.464], [1.556, 4.824, 9.885], [8.574, 1.008, 16.762], [5.09, 5.879, 11.94], [1.009, 8.493, 9.06], [9.062, 5.807, 12.616], [4.566, 9.791, 5.529], [4.319, 6.324, 6.189], [1.103, 1.1, 20.678], [2.87, 5.762, 9.775], [6.828, 4.636, 22.798], [9.415, 2.883, 23.897], [4.165, 9.886, 23.889], [5.832, 7.029, 17.166], [9.417, 9.883, 23.894], [8.268, 1.137, 24.322], [5.418, 6.384, 22.314], [2.697, 6.385, 22.509], [1.581, 4.636, 22.8], [5.807, 6.286, 20.149], [4.52, 6.377, 18.581], [0.87, 3.033, 20.096], [9.414, 6.382, 23.896], [5.459, 4.639, 24.273], [0.757, 5.146, 15.665], [1.373, 4.87, 20.696], [0.208, 8.138, 24.263], [1.374, 2.532, 13.949], [9.71, 3.486, 19.212], [1.581, 8.137, 22.793], [3.968, 7.609, 16.368], [8.267, 4.636, 24.324], [3.834, 8.068, 20.231], [0.208, 4.632, 24.27], [3.23, 5.017, 16.417], [4.334, 0.757, 19.649], [3.746, 9.016, 14.971], [1.461, 10.441, 16.791], [1.851, 1.948, 16.702], [6.83, 8.131, 22.794], [4.129, 4.934, 20.558], [2.694, 2.888, 22.513], [5.833, 9.098, 18.265], [5.664, 3.109, 18.876], [1.628, 6.554, 18.276], [0.17, 2.878, 22.314], [4.3, 2.905, 20.202], [7.949, 6.382, 22.503], [6.834, 8.071, 20.659], [5.415, 2.894, 22.313], [6.831, 1.136, 22.795], [2.694, 9.887, 22.501], [3.89, 9.563, 18.899], [5.457, 1.138, 24.262], [2.01, 3.465, 15.599], [7.238, 9.806, 19.642], [8.268, 8.129, 24.322], [5.868, 5.242, 15.973], [7.944, 2.888, 22.508], [3.018, 8.14, 24.32], [7.135, 6.419, 18.51], [4.165, 2.888, 23.899], [1.241, 7.984, 20.665], [1.579, 1.136, 22.795], [2.625, 7.344, 14.182], [3.018, 1.134, 24.32], [3.53, 10.132, 16.814], [0.167, 9.887, 22.309], [5.458, 8.136, 24.266], [0.459, 9.732, 20.211], [1.97, 6.685, 16.343], [3.017, 4.639, 24.33], [4.166, 6.387, 23.899], [2.743, 6.388, 19.924], [5.417, 9.882, 22.306], [2.624, 2.988, 19.22], [2.285, 10.463, 14.241], [7.016, 4.75, 20.699], [0.174, 6.381, 22.316], [9.164, 9.299, 19.556], [0.208, 1.131, 24.268], [7.941, 9.883, 22.512], [0.466, 8.082, 12.871], [9.483, 6.331, 19.96], [0.121, 0.504, 12.715], [1.285, 8.586, 15.99], [8.319, 2.383, 15.92], [7.752, 9.263, 13.5], [8.429, 4.892, 15.131], [10.081, 0.536, 17.03], [7.069, 7.576, 11.871], [7.72, 0.978, 18.164], [7.668, 2.841, 19.714], [7.848, 1.462, 13.336], [4.913, 7.967, 13.49], [1.769, 9.83, 18.669], [10.383, 1.459, 10.777], [5.278, 1.534, 16.872], [7.08, 0.99, 20.692]]}, "notes_on_the_results": {"known_limit": "Where our DFT code holds a lanthanide's 4f shell in the core, it uses pslibrary's PAW files with an added f projector. That projector was set by agreement with VASP, so a repeat in VASP isn't wholly independent. "}, "run_times": ["melt and quench of 2 cells with the learned potential PET-MAD, 64 runs (161 atoms): 2,252 to 5,806 s each on 4 vCPUs (AMD EPYC, Intel Xeon).", "r²SCAN relaxation in our DFT code, 127 runs (161 atoms): 147 to 1,047 s each on 16 vCPUs (AMD EPYC, Intel Xeon).", "HSE06 single point in our DFT code, 4 runs (161 atoms): 501 to 868 s each on 16 vCPUs (AMD EPYC, Intel Xeon)."]}